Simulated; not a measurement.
{"formula": "Ba2GaBi4", "space_group": "I4/mmm", "property": "orbital make-up of the electronic states", "method": {"name": "r²SCAN+rVV10, with Löwdin's projections of the states", "program": "our DFT code", "known_error": "In our tests on 61 crystals, our DFT code and VASP agreed within 0.05 eV on a centre and 1 point on a share nine times in ten, but another choice of orbitals often changes a share by 10 to 60% of itself, and typically moves a centre by 0.1 eV, or by 0.3 for an early metal's d and 0.7 for a metal's p."}, "notes": ["Our DFT code projects the states on free atoms' orbitals, made orthogonal by Löwdin's method, and our own script averages over energy, so counts and shares are approximate.", "A shell's centre is the mean energy of the middle 80% of its filled states, over all its element's atoms, and its marks are the means around their 10% and 90% points. Its count includes its share of the bonds, so a formally empty shell has one too.", "Energies are from the Fermi level, and states are counted down to −17 eV. A shell may have gaps between its marks, so its centre is a mean and needn't be a level. Weight in a distant band can pull a mark far out, and the centre too.", "Densities of states are of both spins, and are converged to about 5%, except beside narrow peaks and in dips. Those at the Fermi level are averaged over about 0.1 eV, so beside a steep edge they take in its tail.", "The rest of the states lies in shells that aren't named, such as most elements' outer s, or in no orbital, as between the atoms. Most metals' empty p shells aren't projected on, so their neighbours' counts and shares take in part of that weight.", "The empty d shell of Ba is projected on for the shares, and not for the counts.", "The d shell of Ba is wide enough to take in part of the neighbours' states, so its weight at the Fermi level can be too high.", "These states are calculated without spin–orbit coupling, which would split Ba 5p and Bi 6p."], "structure": {"cell": {"a": 6.786, "c": 10.764}, "sites": [["Ba", "4c", 0, 0.5, 0], ["Ga", "2a", 0, 0, 0], ["Bi", "8f", 0.25, 0.25, 0.25]], "relaxed_in": "r²SCAN+rVV10", "starting_structure": "a calculated one from the Alexandria database"}, "values": {"filled_shells": {"Ba 5p": {"electrons_per_atom": 6.0, "centre_eV": -13.72, "lower_mark_eV": -13.9, "upper_mark_eV": -12.9}, "Ga 4s": {"electrons_per_atom": 1.8, "centre_eV": -5.55, "lower_mark_eV": -6.5, "upper_mark_eV": -1.7}, "Ga 4p": {"electrons_per_atom": 1.8, "centre_eV": null, "lower_mark_eV": null, "upper_mark_eV": -0.8}, "Bi 6s": {"electrons_per_atom": 1.9, "centre_eV": -10.51, "lower_mark_eV": -11.9, "upper_mark_eV": -7.8}, "Bi 6p": {"electrons_per_atom": 3.6, "centre_eV": -2.04, "lower_mark_eV": -5.2, "upper_mark_eV": -0.6}}, "states_at_the_fermi_level_per_eV_per_atom": 0.43, "mean_states_per_eV_per_atom_in_ranges_from_the_fermi_level": {"−1.5 to 0 eV": 0.63, "−0.3 to 0 eV": 0.48, "0 to 0.3 eV": 0.36, "0 to 1.5 eV": 0.49}, "shares_at_the_fermi_level_percent": {"Bi 6p": 67, "Ba 5d": 16, "Ga 4p": 9, "Bi 6s": 5, "Ga 4s": 1, "the rest": 3}, "states_at_the_fermi_level_per_eV_per_atom_of_its_element": {"Ba 5d": 0.25, "Ga 4s": 0.022, "Ga 4p": 0.26, "Bi 6s": 0.036, "Bi 6p": 0.5}}, "ground_state": {"method": "r²SCAN+rVV10", "program": "our DFT code", "energy_above_hull_meV_per_atom": 152, "magnetic_order": "none"}, "notes_on_the_results": {"notes": ["Part of Ga 4p lies far down, among the s bands, which pull its lower mark down to −10.7 eV, and can pull its centre too, which comes out at −2.66 eV, so neither is given as a value.", "Within 1.5 eV of the Fermi level the density of states, per eV and atom and averaged over about 0.1 eV, is highest (1.14) at −1.45 eV. It stays above half of that from −2.88 to −0.93 eV, which reaches beyond those 1.5 eV. Within 1.5 eV of the Fermi level it is lowest (0.29) at −0.45 eV."]}, "run_times": {"this_property": ["Our DFT code, r²SCAN+rVV10 single point with density of states, 2 runs (7 atoms, 7×7×7 k-mesh, 12×12×12 k-mesh for the density of states): 13 to 24 s each on 16 vCPUs.", "Of these, the runs added for the analysis of the shells (methods run: r²SCAN+rVV10) used 3.5 vCPU-minutes.", "Of these, the runs added for the analysis of the Fermi level (methods run: r²SCAN+rVV10) used 6.4 vCPU-minutes.", "A calculation may also rest on runs that weren't added for it."]}}